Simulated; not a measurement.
{"formula": "Mn4N", "space_group": "Pm-3m", "property": "magnetocrystalline anisotropy and orbital moments", "method": {"name": "r²SCAN with spin–orbit coupling, by second variation with a local stand-in for r²SCAN's exchange–correlation kernel in the spins' response", "program": "dft", "known_error": "We haven't tested its orbital moments against measurements."}, "notes": ["Orbital moments are means over a site's atoms, within atomic spheres, in second variation, and positive where parallel to the atom's spin.", "The finest k-mesh has 686 points, with 47 empty bands and a smearing of 0.1 eV.", "The remaining notes are on the crystal's structure and ground state.", "r²SCAN can give a metal moments that are too large, or that the real one lacks, and can choose the wrong order.", "r²SCAN's large moments on Mn made several metals' volumes over 5% too large in our tests."], "caution": "The crystal's structure or ground state is in some doubt; see the notes after the results.", "values": {"anisotropy_constant_MJ_per_m3": null, "spin_magnetisation_T": 1.08, "orbital_moments_μB": {"spins along a": {"Mn1": 0.005, "Mn2": 0.002}}}, "measured": ["Measured: saturation magnetisation 0.23 T (cubic, 298 K)."], "structure": {"cell": {"a": 3.973}, "sites": [["Mn", "1a", 0, 0, 0], ["Mn", "3c", 0, 0.5, 0.5], ["N", "1b", 0.5, 0.5, 0.5]], "relaxed_in": "r²SCAN", "starting_structure": "a calculated one from the Materials Project"}, "ground_state": {"method": "r²SCAN", "program": "dft", "energy_above_hull_meV_per_atom": 0, "magnetic_order": "ferrimagnetic"}, "notes_on_the_results": {"notes": ["In the calculated order, spins are opposed in all of the Mn1–Mn2 pairs at 2.81 Å and in none of the Mn2–Mn2 pairs at 2.81 Å. An element's sites are numbered as they come in the structure. The real crystal's pattern can be another.", "Spin–orbit coupling is added to the collinear state by second variation. In r²SCAN the spin moments within atomic spheres are Mn1 −4.24, Mn2 3.05, N −0.08 μB.", "The crystal and its order are cubic, so to second order in the coupling no direction is favoured. The fourth-order constant that is left isn't calculated. In a metal it is usually some hundredths of a MJ/m³, but can be much more where an atom has a large orbital moment.", "The remaining notes are on the crystal's structure and ground state.", "Learned potentials relaxed some other structures of this formula and put them higher, and DFT didn't calculate them, so one may still be lower."]}, "run_times": {"this_property": ["r²SCAN single point with force-theorem magnetic anisotropy (5 atoms, 686 k-points, spin-polarised): 37 s on 4 vCPUs (Intel Xeon)."]}}